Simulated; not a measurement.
{"formula": "CuAl2O4", "space_group": "Fd-3m", "property": "surface energy and work function", "of": {"face": "(1 1 0)", "terminations": ["CuAlO2, with O at 1.26 Å beneath it as cut", "O, with Al at 0.15 Å beneath it as cut"]}, "method": {"name": "r²SCAN on a slab", "program": "dft", "known_error": "In our r²SCAN tests on four faces of Fe and Ni, work functions were 0.25 to 1.0 eV too low, and Fe's mean surface energy matched measurement; other magnets' are untested."}, "notes": ["The slab was started in the crystal's magnetic order, and no other was tried at the face.", "The surface stress is rough: in our test on one face of a metal, it went from 0.8 to 1.9 N/m with the mesh and the thickness.", "The moments are sizes, for each element's outermost atoms, however deep those lie. Each is within a sphere whose radius is about 0.4 of its atom's shortest bond, so a change in that bond at the face changes the value by that alone.", "The cut breaks 17.2 Al–O (1.90 to 1.94 Å) and 4.3 Cu–O (1.87 to 1.98 Å) bonds per nm², for the two new faces together.", "The slab's two sides differ, so its energy and stress are their means, and any pair of numbers is in the order of the terminations.", "The slab is bare and stoichiometric. A learned potential (PET-OMat) chose its cut and starting positions, from which r²SCAN relaxed it, with its middle held. A reconstruction may have been missed, and no other thickness was tried.", "The remaining notes are on the crystal's structure and ground state.", "A real form can lie above another if it is made at high pressure or temperature. DFT can also misrank two forms, as r²SCAN puts rutile above anatase, and hcp Co above bcc.", "Without a U, r²SCAN can turn an insulating oxide or halide with moments into a metal.", "r²SCAN can give a metal moments that are too large, or that the real one lacks, and can choose the wrong order."], "caution": "The crystal's structure or ground state is in some doubt; see the notes after the results.", "values": {"mean_surface_energy_J_per_m2": 1.82, "work_function_eV": [5.12, 6.2], "mean_tensile_surface_stress_averaged_over_directions_N_per_m": 0.5, "outer_atoms_move_out_from_slab_middle_A": [{"Cu": -0.26, "O": 0.05, "Al": -0.34}, {"O": -0.09}], "moment_within_spheres_of_topmost_atoms_μB": [{"Cu": 0.5}, {"Cu": 0.69}], "their_moment_within_spheres_in_the_crystal_μB": [{"Cu": 0.69}, {"Cu": 0.69}]}, "structure": {"origin_choice": 2, "cell": {"a": 8.081}, "sites": [["Cu", "8a", 0.125, 0.125, 0.125], ["Al", "16d", 0.5, 0.5, 0.5], ["O", "32e", 0.2643, 0.2643, 0.2643]], "relaxed_in": "r²SCAN", "starting_structure": "a calculated one from the Materials Project", "slab": {"atoms": 56, "thickness_A": 11.3, "surface_cell": {"a": 5.77, "b": 8.08, "gamma": 90.0}}}, "ground_state": {"method": "r²SCAN", "program": "dft", "energy_above_hull_meV_per_atom": 74, "magnetic_order": "antiferromagnetic", "kind_of_order_is_decided_in_this_method": false}, "notes_on_the_results": {"notes": ["The remaining notes are on the crystal's structure and ground state.", "Another structure of this formula, one from the Materials Project in space group Cm, lies 8 meV per atom below the crystal.", "The magnetic order is undecided, since the lowest states are too close to rank with confidence.", "A distortion to a lower symmetry strains the crystal by up to 1.9% and shifts atoms by up to 0.05 Å, which is averaged out in the structure that is given."]}, "run_times": {"this_property": ["The learned potential PET-OMat, first guess at the structure, which DFT may not use (14 atoms): 12 s on 4 vCPUs (AMD EPYC).", "The learned potential PET-OMat, screening and relaxations of candidate slabs, 4 runs: from 96 s (at most 96 atoms, 1 face) to 11 min (at most 200 atoms, 1 face) on 16 vCPUs, summing to 25 min.", "r²SCAN relaxation in a fixed cell, with its SCF unconverged, 3 runs (spin-polarised, cell with vacuum): from 8.0 min (42 atoms, 49 k-points) to 23 min (84 atoms, 28 k-points) on 16 vCPUs, summing to 49 min.", "r²SCAN relaxation in a fixed cell, 3 runs (spin-polarised, cell with vacuum): from 41 min (42 atoms, 49 k-points, 11 steps) to 3.8 h (84 atoms, 28 k-points, 8 steps) on 32 vCPUs (AMD EPYC), summing to 5.2 h.", "r²SCAN relaxation in a fixed cell, 3 runs (spin-polarised, cell with vacuum): from 12 min (42 atoms, 49 k-points, 7 steps) to 85 min (84 atoms, 25 k-points, 12 steps) on 16 vCPUs, summing to 2.6 h.", "r²SCAN single point, 11 runs (spin-polarised): from 84 s (14 atoms, 1,500 k-points) to 68 min (84 atoms, 60 k-points, cell with vacuum) on 16 vCPUs, summing to 2.5 h.", "r²SCAN single point (84 atoms, 49 k-points, spin-polarised, cell with vacuum): 85 min on 32 vCPUs (AMD EPYC).", "r²SCAN single point, with its SCF unconverged, 2 runs (84 atoms, spin-polarised, cell with vacuum): 1.7 h (49 k-points) and 2.7 h (60 k-points) on 16 vCPUs.", "r²SCAN single point, out of memory (84 atoms, 60 k-points, spin-polarised, cell with vacuum): 14 s on 32 vCPUs (AMD EPYC).", "Together these used 384 vCPU-hours.", "These runs were for 6 cuts of its faces together."]}}